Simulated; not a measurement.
{"formula": "Tb4IrIn", "space_group": "F-43m", "property": "plasma frequency and Fermi velocity", "method": {"name": "r²SCAN", "program": "Our DFT code and BoltzTraP2 26.3.1", "known_error": "In our tests on 28 metals, its plasma frequencies missed the measured ones by 13% in the median and were mostly too high, most of all in the magnets Fe and FeSn, at 1.7 and 2.6 times the measured."}, "notes": ["BoltzTraP2 interpolated the bands from 104 irreducible k-points. The sums over the Fermi surface are at 300 K, without spin–orbit coupling. The plasma frequency is Drude's, unscreened. All electrons are taken to have one mean free path λ, which isn't calculated. Correlations that make electrons heavier are left out.", "The remaining notes are on the crystal's structure and ground state.", "Tb is calculated as trivalent, with its 4f electrons held in the core, so their moment and levels are left out. Its PAW file is pslibrary's, regenerated with an added f projector that was set by agreement with VASP.", "The ground state's values with spin–orbit coupling are our DFT code's without it, plus the changes that VASP finds in r²SCAN, since our DFT code can't add it with our PAW files that hold 4f electrons in the core."], "values": {"plasma_frequency_eV": 1.52, "rms_fermi_velocity_1e5_m_per_s": 1.94, "resistivity_times_mean_free_path_1e-16_ohm_m2": 45.3}, "structure": {"cell": {"a": 13.662}, "sites": [["Tb", "16e", 0.0986, 0.0986, 0.0986], ["Tb", "24f", 0.3096, 0, 0], ["Tb", "24g", 0.559, 0.25, 0.25], ["Ir", "16e", 0.8911, 0.8911, 0.8911], ["In", "16e", 0.3326, 0.3326, 0.3326]], "relaxed_in": "r²SCAN", "starting_structure": "a calculated one from the Materials Project"}, "ground_state": {"method": "r²SCAN", "program": "our DFT code", "energy_above_hull_meV_per_atom": 0, "magnetic_order_without_4f_moments": "none"}, "notes_on_the_results": {"notes": ["On their own k-mesh, these sums have 0.62 states per eV and atom at the Fermi level."]}, "run_times": {"this_property": ["Our DFT code, r²SCAN single point with band energies, 7 runs (24 atoms, 4×4×4 k-mesh): from 17 s (bands at 20 k-points) to 2.8 min (bands at 320 k-points) on 16 vCPUs (AMD EPYC), summing to 10 min.", "BoltzTraP2, band interpolation and Boltzmann transport, 4 runs (24 atoms): from 3 s (11 bands, 10 irreducible k-points) to 4 s (12 bands, 20 irreducible k-points) on 4 vCPUs (AMD EPYC), summing to 13 s.", "Together these used 2.7 vCPU-hours."]}}